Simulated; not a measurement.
{"formula": "BeO", "space_group": "P6_3mc", "property": "the phonon spectrum, its stability, and the vibrational entropy and zero-point energy", "method": {"name": "harmonic phonons, starting from the crystal as relaxed in r²SCAN", "program": "dft", "settings": {"functional": "r2SCAN"}, "run_in": "r²SCAN", "as_run": ["Harmonic phonons with r²SCAN, by frozen waves at 28 distinct wavevectors, interpolated by phonopy from a superlattice that is at least 16 Å across. The LO–TO splitting is from Born charges and ε∞ found by perturbation theory with r²SCAN."], "by_quantity": ["standard entropy: r²SCAN, harmonic, at 298 K", "heat capacity: r²SCAN, harmonic, at constant volume, at 298 K", "highest phonon at Γ without LO–TO splitting: r²SCAN, harmonic"], "in_general": "Force constants come from frozen waves, after relaxing the crystal again if the functional is another, and the LO–TO splitting from Born charges. Anharmonicity is left out, so a structure that heat keeps stable can have imaginary modes. Soft modes depend strongly on the cell, and therefore on the functional. Nine in ten simple crystals' entropies lie within 6% of measured ones (76 tests; CRC Handbook; Robie and Hemingway, 1995). The DFT code gives the forces and Born charges. Our own scripts find the force constants and frequencies at the calculated wavevectors. phonopy interpolates between them, and the scripts sum over its modes."}, "notes": ["Harmonic phonons with r²SCAN, by frozen waves at 28 distinct wavevectors, interpolated by phonopy from a superlattice that is at least 16 Å across. The LO–TO splitting is from Born charges and ε∞ found by perturbation theory with r²SCAN.", "Dispersion: every mode's frequency in cm⁻¹ along three lines from Γ, in the reciprocal axes of the conventional cell, up to the wave that doubles the primitive cell. A point with * is interpolated. At ζ = 0 the modes have the field of a long wave along that line."], "structure": {"cell": {"a": 2.69, "c": 4.37}, "sites": [["Be", "2b", "1/3", "2/3", 0], ["O", "2b", "1/3", "2/3", 0.3777]], "relaxed_in": "r²SCAN", "starting_structure": "a measured one from the Crystallography Open Database"}, "values": {"has_no_imaginary_phonon_by_r²SCAN": true, "lowest_optical_phonon_at_Γ_(negative_if_imaginary)_by_r²SCAN_in_cm⁻¹": 340, "highest_phonon_at_Γ_without_the_LO_shift_by_r²SCAN_in_cm⁻¹": 897, "lowest_phonon_among_the_waves_that_double_the_cell_(negative_if_imaginary)_by_r²SCAN_in_cm⁻¹": 240, "most_imaginary_phonon_(negative_or_0_if_there_is_none)_by_r²SCAN_in_cm⁻¹": 0, "top_of_the_phonon_spectrum_by_r²SCAN_in_cm⁻¹": 1112, "mean_phonon_frequency_by_r²SCAN_in_cm⁻¹": 630, "ratio_of_the_lowest_phonon_gap's_upper_edge_to_its_lower_(1_if_there_is_no_gap)_by_r²SCAN": 1.07, "zero-point_energy_by_r²SCAN_in_meV_per_atom": 117.2, "vibrational_entropy_at_298_K_by_r²SCAN_in_J/(K·mol_of_atoms)": 6.7, "harmonic_heat_capacity_at_298_K_by_r²SCAN_in_J/(K·mol_of_atoms)": 12.5}, "notes_on_the_results": {"notes": ["Stability: no mode is imaginary at the wavevectors that were calculated, and the interpolation finds none between them, though it can miss a weak instability to a uniform strain.", "At Γ the optical modes are at 340 (×2), 695, 695 (×2), 723, 736 (×2) and 897 cm⁻¹. That is without the field of a longitudinal wave, with which the highest is 1112 cm⁻¹. No mode elsewhere is higher.", "On the zone's boundary, where a wave doubles the cell, the lowest mode at each point is 240 cm⁻¹ at A, 332 cm⁻¹ at M and 419 cm⁻¹ at L. The softest has 65% of its kinetic energy on O and 35% on Be, and moves the atoms mostly perpendicular to c.", "Branches, with each element's share of their kinetic energy: 10 from 0 to 751 cm⁻¹ (56% O, 44% Be); 2 from 802 to 1112 cm⁻¹ (82% Be, 18% O). The gap between them is 51 cm⁻¹ wide, and the frequency of its upper edge is 1.07 times that of its lower edge.", "The mean frequency is 630 cm⁻¹. By element it is 692 for Be and 569 for O. At 298 K the root-mean-square displacement along one axis, averaged over all directions, is 0.063 Å for Be and 0.055 Å for O.", "The zero-point energy is 117.2 meV per atom, and the vibrational free energy, with it, is 111 meV per atom at 298 K, 71 at 600 K and −31 at 1000 K. At 298 K the entropy is 6.7 and the heat capacity at constant volume 12.5 J/(K·mol of atoms), which is 50% of 3R. These leave out anharmonicity and thermal expansion.", "Along (ζ, 0, 0), ζ = 0: 0 (×3), 340 (×2), 695, 695 (×2), 723, 736, 897, 1112; ζ = 1/8*: 125, 129, 217, 368, 410, 693, 693, 711, 719, 733, 875, 1098; ζ = 1/4*: 237, 250, 409, 431, 546, 687, 689, 693, 723, 737, 832, 1057; ζ = 3/8*: 308, 365, 483, 555, 651, 652, 683, 690, 713, 723, 829, 989; ζ = 1/2: 332, 429, 506, 609, 625, 653, 681, 706, 708, 712, 886, 915.", "Along (ζ, ζ, 0), ζ = 0: as above; ζ = 1/6: 287, 306, 430, 483, 568, 682, 686, 697, 721, 737, 821, 1032; ζ = 1/4*: 419, 442, 535, 604, 611, 634, 689, 710, 713, 738, 802, 929; ζ = 1/3: 522 (×2), 529, 587 (×2), 684, 693 (×2), 733, 750, 823 (×2); ζ = 1/2: 332, 429, 506, 609, 625, 653, 681, 706, 708, 712, 886, 915.", "Along (0, 0, ζ), ζ = 0: 0 (×3), 340 (×2), 695 (×2), 723, 736 (×2), 897, 1100; ζ = 1/8*: 66 (×2), 122, 333 (×2), 696, 697 (×2), 735 (×2), 915, 1095; ζ = 1/4*: 130 (×2), 242, 314 (×2), 634, 702 (×2), 731 (×2), 953, 1082; ζ = 3/8*: 189 (×2), 282 (×2), 355, 554, 709 (×2), 725 (×2), 993, 1059; ζ = 1/2: 240 (×4), 460 (×2), 717 (×4), 1029 (×2)."]}, "run_times": {"this_calculation": ["r²SCAN single point, 49 runs: from 1 s (4 atoms, 648 k-points) to 29 s (12 atoms, 216 k-points) on 4 vCPUs (Intel Xeon), summing to 8.9 min.", "r²SCAN single point, 103 runs (24 atoms, 108 k-points): 5 to 23 s each on 16 vCPUs (Intel Xeon), summing to 14 min.", "r²SCAN DFPT permittivity and Born charges with their ground state (4 atoms, 486 k-points): 9 s on 4 vCPUs (Intel Xeon).", "phonopy, phonon spectrum and thermal properties from given force constants (4 atoms): 3 s on 4 vCPUs (AMD EPYC).", "phonopy, phonon dispersion from given force constants (4 atoms): 2 s on 4 vCPUs (AMD EPYC).", "Together these used 4.3 vCPU-hours."]}}